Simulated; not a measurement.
{"formula": "TmCuS2", "space_group": "Pnma", "property": "elastic stiffness", "method": {"name": "r²SCAN, from the stresses under strains of about 1% with the atoms relaxed, at 0 K", "program": "our DFT code", "known_error": "In our tests of r²SCAN on semiconductors and insulators without moments, the bulk modulus was typically 6% from the measured one (167 crystals), and the shear modulus 4%, mostly too high (57)."}, "notes": ["The constants are the independent ones, in Voigt's notation, with x along a and y in the plane of a and b.", "The first three moduli are a polycrystal's, as Hill's means of Reuss's and Voigt's bounds, and they give the sound speeds and the Debye temperature. The hydrostatic bulk modulus is a single crystal's, in the limit of zero pressure. The minimum conductivity is Cahill's estimate of what vibrations alone would carry in the same solid fully disordered, at high temperature, and isn't the crystal's.", "An elastically stable crystal can still have unstable vibrations.", "With 4f held in the core, any softening from those electrons' order or their response to a strain is left out. In our tests on 19 such crystals of trivalent lanthanides, eight of them elements, the bulk modulus was typically 4% from the measured one.", "The remaining notes are on the crystal's structure and ground state.", "Tm is calculated as trivalent, with its 4f electrons held in the core, so their moment and levels are left out. Its PAW file is pslibrary's, regenerated with an added f projector that was set by agreement with VASP.", "Tm's empty 4f level may really lie below the conduction band, and narrow the gap.", "r²SCAN puts Cu's and Ag's filled d levels too high, so such a compound's gap is typically 0.6 to 1.1 eV too narrow, and can close."], "values": {"bulk_modulus_GPa": 81.4, "shear_modulus_GPa": 36.3, "young_modulus_GPa": 94.9, "poisson_ratio": 0.31, "elastically_stable": true, "elastic_constants_GPa": {"C11": 119, "C12": 49.6, "C13": 63.1, "C22": 142, "C23": 51.7, "C33": 144, "C44": 28.6, "C55": 47.0, "C66": 29.8}, "density_g_per_cm3": 6.17, "hydrostatic_bulk_modulus_GPa": 81.1, "bulk_modulus_bounds_GPa": [81.1, 81.7], "shear_modulus_bounds_GPa": [35.5, 37.2], "universal_anisotropy_index": 0.25, "bulk_over_shear_modulus": 2.24, "young_moduli_along_x_y_z_GPa": [85.8, 116, 106], "linear_compressibilities_along_x_y_z_per_TPa": [4.93, 4.11, 3.3], "longitudinal_sound_speed_km_per_s": 4.59, "transverse_sound_speed_km_per_s": 2.43, "mean_sound_speed_km_per_s": 2.71, "debye_temperature_K": 298, "minimum_lattice_thermal_conductivity_W_per_m_K": 0.71}, "structure": {"cell": {"a": 13.21, "b": 3.896, "c": 6.201}, "sites": [["Tm", "4c", 0.1342, 0.25, 0.0001], ["Cu", "4c", 0.455, 0.25, 0.8798], ["S", "4c", 0.2948, 0.25, 0.7391], ["S", "4c", 0.4602, 0.25, 0.2575]], "relaxed_in": "r²SCAN", "starting_structure": "a calculated one from the Materials Project"}, "ground_state": {"method": "r²SCAN", "program": "our DFT code", "energy_above_hull_meV_per_atom": 0, "magnetic_order_without_4f_moments": "none"}, "notes_on_the_results": {"notes": ["The remaining notes are on the crystal's structure and ground state.", "The crystal's relaxation began in space group P2_12_12_1 with 16 atoms in the primitive cell, and ended within 0.03 Å of the higher symmetry of space group Pnma."]}, "run_times": {"this_property": ["Our DFT code, r²SCAN relaxation in a fixed cell for the elastic constants, 7 runs (16 atoms, 64 k-points): from 10 s (1 step) to 28 s (5 steps) on 16 vCPUs (AMD EPYC), summing to 2.5 min."]}}